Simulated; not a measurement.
{"formula": "Li2TlCeBr6", "space_group": "R3", "property": "effective masses", "method": {"name": "r²SCAN+U without spin–orbit coupling or phonons, as the bare bands' conductivity masses, averaged over each edge's carriers at 300 K", "program": "The DFT code and BoltzTraP2 26.3.1"}, "notes": ["A carrier's mass is the harmonic mean over directions.", "The distance to the next band is the least at one k-point, among the states within 0.1 eV of the edge.", "A density-of-states mass is that of one band with both spins which would hold as many carriers.", "Spin–orbit coupling on its heavy atoms can change the masses markedly.", "The moments are held in their order, which a real crystal may have lost at 300 K. Another order, even of nearly the same energy, can halve or double a heavy mass.", "Values are capped at 50 mₑ. A heavier mass is only rough, and the interpolation's noise can make it far too light.", "These masses can depend strongly on the U, and with the same U two codes differed by a quarter in one of our tests. Real carriers in such a crystal may hop as small polarons, which are left out.", "Coordinates of k are in the reciprocal axes of the conventional cell.", "The remaining notes are on the crystal's structure and ground state.", "In our tests on UO₂, CeO₂ and CeF₃, the gap in r²SCAN+U was about 1 to 3 eV too narrow (against the measured gaps in Chen and Kaltsoyannis, J. Phys. Chem. C 126, 11426, 2022; Lukens et al., Chemical Science, 2023; and Itoh et al., Journal of Luminescence, 2009).", "r²SCAN+U can choose the wrong magnetic order, or give one to a crystal that really has none."], "caution": "Some of these results are doubtful; see the notes after them.", "values": {"electron_mass_mₑ": "over 50", "electron_masses_by_direction_mₑ": {"in the ab plane": "over 50", "along c": "over 50"}, "electron_density_of_states_mass_mₑ": 39, "effective_density_of_conduction_states_at_300_K_per_cm3": 6.1e+21, "conduction_bottom_at": "near k = (0.2, 0.27, 1.05)", "distance_to_the_next_conduction_band_of_its_spin_eV": 0.0, "distance_to_the_conduction_bottom_of_the_other_spin_eV": 0.84, "hole_mass_mₑ": "over 50", "hole_masses_by_direction_mₑ": {"in the ab plane": "over 50", "along c": "over 50"}, "hole_density_of_states_mass_mₑ": 24, "effective_density_of_valence_states_at_300_K_per_cm3": 2.9e+21, "valence_top_at": "zone-boundary point k = (0, 0.5, 1)", "distance_to_the_next_valence_band_of_its_spin_eV": 0.61, "distance_to_the_valence_top_of_the_other_spin_eV": 0.61}, "structure": {"cell": {"a": 7.35, "c": 19.606}, "sites": [["Li", "3a", 0, 0, 0], ["Li", "3a", 0, 0, 0.4917], ["Tl", "3a", 0, 0, 0.213], ["Ce", "3a", 0, 0, 0.6906], ["Br", "9b", 0.005, 0.5796, 0.2566], ["Br", "9b", 0.0304, 0.3334, 0.0869]], "relaxed_in": "r²SCAN+U (U = 1 eV on Ce)", "starting_structure": "a calculated one from the Alexandria database"}, "ground_state": {"method": "r²SCAN+U", "program": "dft", "energy_above_hull_meV_per_atom": 50, "magnetic_order": "ferromagnetic", "kind_of_order_is_decided_in_this_method": false}, "notes_on_the_results": {"notes": ["The conduction band comes within 0.02 eV of its bottom at the zone-boundary point k = (0, 0.5, 1) too.", "Electrons, whose edge lies at a point near k = (0.2, 0.27, 1.05): 460 mₑ in the ab plane and 1000 along c, with a harmonic mean of 560. Their band comes within 0.02 eV of that edge at the zone-boundary point k = (0, 0.5, 1), where the gap counts as direct. Their density-of-states mass, that of one band with both spins which would hold as many carriers as all their valleys do, is 39.1 mₑ. At the edge's own wavevector, the next band of its spin lies 0.01 eV higher. Among the states within 0.1 eV of the edge, that vertical distance falls to zero. The other spin's edge lies about 0.84 eV higher.", "Holes, whose edge lies at the zone-boundary point k = (0, 0.5, 1): 2500 mₑ in the ab plane and 1900 along c, with a harmonic mean of 2300. Their density-of-states mass, that of one band with both spins which would hold as many carriers as all their valleys do, is 24.0 mₑ. At the edge's own wavevector, the next band of its spin lies 0.92 eV lower. Among the states within 0.1 eV of the edge, that vertical distance falls to about 0.61 eV. The other spin's edge lies about 0.61 eV lower.", "HSE06 puts the conduction bottom at zone-boundary point k = (0, 0, 1.5), so the electrons' masses may differ from these.", "HSE06 puts the valence top at zone-boundary point k = (0, 0, 1.5), so the holes' masses may differ from these.", "The gap of these bands, 2.13 eV, is well under HSE06's, 4.38, so their edges may be other states than the real ones, or have other shapes.", "The conduction band may be cerium's 4f, which r²SCAN misplaces.", "The remaining notes are on the crystal's structure and ground state.", "The magnetic order is undecided, since the lowest states are too close to rank with confidence. The spins lie 7.4 Å or more apart and hardly couple, so they would be paramagnetic at all but the lowest temperatures."], "on_the_method": {"known_error": "We have no test on magnets or on bands as narrow as its electrons' and holes', whose masses depend strongly on the functional and the U, and whose real carriers often hop as small polarons."}}, "run_times": {"this_property": ["r²SCAN+U single point with band energies, 5 runs (10 atoms, 128 k-points, spin-polarised): from 16 s (bands at 36 k-points) to 82 s (bands at 320 k-points) on 16 vCPUs, summing to 4.5 min.", "BoltzTraP2, band interpolation and Boltzmann transport (10 atoms, 4 bands, 40 irreducible k-points): 3 s on 4 vCPUs (AMD EPYC).", "Together these used 73 vCPU-minutes."]}}